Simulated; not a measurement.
{"formula": "Y2Ag3BiSe6", "space_group": "C2/m", "property": "elastic stiffness", "method": {"name": "r²SCAN, from the stresses under strains of about 1% with the atoms relaxed, at 0 K", "program": "dft", "known_error": "In our tests of r²SCAN on semiconductors and insulators without moments, the bulk modulus was typically 6% from the measured one (167 crystals), and the shear modulus 4%, mostly too high (57)."}, "notes": ["The constants are the independent ones, in Voigt's notation, with x along a and y in the plane of a and b.", "The first three moduli are a polycrystal's, as Hill's means of Reuss's and Voigt's bounds, and they give the sound speeds and the Debye temperature. The hydrostatic bulk modulus is a single crystal's, in the limit of zero pressure. The minimum conductivity is Cahill's estimate of what vibrations alone would carry in the same solid fully disordered, at high temperature, and isn't the crystal's.", "An elastically stable crystal can still have unstable vibrations.", "The values leave out spin–orbit coupling.", "The remaining notes are on the crystal's structure and ground state.", "r²SCAN puts Cu's and Ag's filled d levels too high, so such a compound's gap is typically 0.6 to 1.1 eV too narrow, and can close.", "With spin–orbit coupling a gap in r²SCAN is usually too narrow, so it needn't be nearer the real one than the gap without."], "values": {"bulk_modulus_GPa": 61.1, "shear_modulus_GPa": 17.8, "young_modulus_GPa": 48.7, "poisson_ratio": 0.37, "elastically_stable": true, "elastic_constants_GPa": {"C11": 76.4, "C12": 45.9, "C13": 57.5, "C22": 107, "C23": 45.5, "C33": 78.8, "C44": 19.7, "C55": 22.3, "C66": 19.3, "C15": 6.8, "C25": 1.4, "C35": 9.4, "C46": 9.1}, "density_g_per_cm3": 6.71, "hydrostatic_bulk_modulus_GPa": 59.9, "bulk_modulus_bounds_GPa": [59.9, 62.2], "shear_modulus_bounds_GPa": [15.8, 19.8], "universal_anisotropy_index": 1.3, "bulk_over_shear_modulus": 3.43, "young_moduli_along_x_y_z_GPa": [32.4, 74.9, 33.0], "linear_compressibilities_along_x_y_z_per_TPa": [6.36, 4.01, 6.31], "longitudinal_sound_speed_km_per_s": 3.55, "transverse_sound_speed_km_per_s": 1.63, "mean_sound_speed_km_per_s": 1.83, "debye_temperature_K": 188, "minimum_lattice_thermal_conductivity_W_per_m_K": 0.45}, "structure": {"cell": {"a": 17.688, "b": 4.158, "c": 8.105, "beta": 100.75}, "sites": [["Ag", "2a", 0, 0, 0], ["Ag", "4i", 0.3316, 0, 0.6774], ["Y", "4i", 0.3326, 0, 0.1706], ["Bi", "2c", 0, 0, 0.5], ["Se", "4i", 0.1675, 0, 0.0758], ["Se", "4i", 0.1684, 0, 0.5835], ["Se", "4i", 0.4995, 0, 0.2427]], "relaxed_in": "r²SCAN", "starting_structure": "a calculated one from the Alexandria database"}, "ground_state": {"method": "r²SCAN", "program": "dft", "energy_above_hull_meV_per_atom": 30, "magnetic_order": "none"}, "run_times": {"this_property": ["r²SCAN relaxation in a fixed cell for the elastic constants, 9 runs (12 atoms, 80 k-points): from 13 s (4 steps) to 30 s (5 steps) on 16 vCPUs (AMD EPYC), summing to 3.0 min."]}}